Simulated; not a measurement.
{"formula": "Sn2WF8", "space_group": "C2/m", "property": "electric field gradients and quadrupole couplings", "method": {"name": "r²SCAN+U+rVV10 (U = 3 eV on W)", "program": "dft", "known_error": "In our tests on 74 crystals, none a known magnet or with a U, 83 quadrupole couplings lay typically 10% from the measured ones, but small ones can be far off, and in four salts with nearly degenerate d orbitals Fe's Mössbauer splittings were mostly 1.6 to 3 times too large."}, "notes": ["The gradients are for atoms at rest. Vzz is the tensor's principal value of largest size. A site's number counts its element's sites in the structure's order.", "Spin–orbit coupling is left out, which can move the gradients at and beside Sn and W. In our tests it moved some heavy elements' by next to nothing, and Bi's in Bi₂Se₃ by over half.", "We haven't compared a gradient at W with measurement, so the known error doesn't cover it.", "The gradients are those of the magnetic state, whose order, uneven filling of the orbitals or slight distortion can give a site a gradient or an asymmetry that the structure's symmetry forbids. Where it makes a site's atoms differ, the largest is given.", "The remaining notes are on the crystal's structure and ground state.", "The magnetic orders were compared without spin–orbit coupling, which is strong on W, and can change which is lowest.", "r²SCAN+U+rVV10 can choose the wrong magnetic order, or give one to a crystal that really has none."], "caution": "The crystal's structure or ground state is in some doubt; see the notes after the results.", "values": {"sites": {"Sn": {"Vzz_1e21_V_per_m2": -23.1, "asymmetry": 0.1}, "W": {"Vzz_1e21_V_per_m2": -29.7, "asymmetry": 0.34}, "F1": {"Vzz_1e21_V_per_m2": 9.54, "asymmetry": 0.55, "Vzz_axis": "towards a neighbouring W"}, "F2": {"Vzz_1e21_V_per_m2": 7.71, "asymmetry": 0.51, "Vzz_axis": "at 23° to its shortest bond (to Sn)"}, "F3": {"Vzz_1e21_V_per_m2": 10.7, "asymmetry": 0.11, "Vzz_axis": "towards a neighbouring W"}}}, "structure": {"cell": {"a": 9.408, "b": 7.469, "c": 5.381, "beta": 106.75}, "sites": [["Sn", "4i", 0.3607, 0, 0.6983], ["W", "2a", 0, 0, 0], ["F", "4i", 0.118, 0, 0.7549], ["F", "4i", 0.3948, 0, 0.1004], ["F", "8j", 0.1236, 0.1962, 0.2049]], "relaxed_in": "r²SCAN+U+rVV10 (U = 3 eV on W)", "starting_structure": "a calculated one from the Alexandria database"}, "ground_state": {"method": "r²SCAN+U+rVV10", "program": "dft", "energy_above_hull_meV_per_atom": 9, "magnetic_order": "ferromagnetic", "kind_of_order_is_decided_in_this_method": false}, "notes_on_the_results": {"notes": ["By Löwdin's projections, F1's p orbital along the axis of Vzz holds 1.77 electrons, and the two across it 1.91 each on average; F2's p orbital along the axis of Vzz holds 1.79 electrons, and the two across it 1.92 each on average; F3's p orbital along the axis of Vzz holds 1.76 electrons, and the two across it 1.92 each on average. These counts move charge from anions to cations, so they compare only between sites with like neighbours, and to about 0.03 electron. In our tests an imbalance of under 0.2 electron followed the gradient poorly.", "The remaining notes are on the crystal's structure and ground state.", "The lowest calculated mixture of competing phases rests on the fitted energy of W, with which that metal's compounds are usually off by 0.1 eV for each of its atoms, and seldom by over 0.3. Alloys and other metal-rich compounds of W are left out in r²SCAN+U+rVV10, and one of them might lower the mixture.", "The magnetic order is undecided, since the lowest states are too close to rank with confidence.", "The gap depends on the order: in r²SCAN+U+rVV10 and on the same k-points, another state, with opposed spins and no net moment, has a gap that is 0.09 eV wider.", "The electrons with a U may settle in several states, and this is the lowest that a search found in this cell.", "The gap in r²SCAN+U+rVV10 may be too narrow, but a U on Mo or W can also open a gap in a crystal that is really a metal."]}, "run_times": {"this_property": ["r²SCAN+U+rVV10 single point with electric field gradients (11 atoms, 216 k-points, spin-polarised): 18 s on 16 vCPUs (AMD EPYC).", "r²SCAN+U+rVV10 single point (11 atoms, 216 k-points, spin-polarised): 43 s on 16 vCPUs (AMD EPYC).", "Together these used 16 vCPU-minutes."]}}